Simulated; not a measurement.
{"formula": "Bi5CuS8", "space_group": "C2", "property": "effective masses", "method": {"name": "r²SCAN without spin–orbit coupling or phonons, as the bare bands' conductivity masses, averaged over each edge's carriers at 300 K", "program": "The DFT code and BoltzTraP2 26.3.1"}, "notes": ["A carrier's mass is the harmonic mean over directions.", "The distance to the next band is the least at one k-point, among the states within 0.1 eV of the edge.", "Spin–orbit coupling on its heavy atoms can change the masses markedly.", "Coordinates of k are in the reciprocal axes of the conventional cell.", "The remaining notes are on the crystal's structure and ground state.", "r²SCAN puts Cu's and Ag's filled d levels too high, so such a compound's gap is typically 0.6 to 1.1 eV too narrow, and can close.", "With spin–orbit coupling a gap in r²SCAN is usually too narrow, so it needn't be nearer the real one than the gap without."], "caution": "Some of these results are doubtful; see the notes after them.", "structure": {"cell": {"a": 13.155, "b": 4.054, "c": 14.283, "beta": 114.47}, "sites": [["Bi", "2a", 0, 0, 0], ["Bi", "4c", 0.1561, 0.5033, 0.8447], ["Bi", "4c", 0.2154, 0.5461, 0.3655], ["Cu", "2b", 0, 0.7221, 0.5], ["S", "4c", 0.0061, 0.9959, 0.8052], ["S", "4c", 0.1259, 1.0018, 0.4523], ["S", "4c", 0.1424, 0.5185, 0.6531], ["S", "4c", 0.1631, 0.4933, 0.0681]], "relaxed_in": "r²SCAN", "starting_structure": "a calculated one from the Materials Project"}, "values": {"electron_mass_mₑ": 0.25, "electron_masses_by_direction_mₑ": {"along b": 0.12, "along a": 0.29, "normal to the ab plane": 11}, "electron_density_of_states_mass_mₑ": 0.48, "effective_density_of_conduction_states_at_300_K_per_cm3": 8.3e+18, "conduction_bottom_at": "zone-boundary point k = (1, 0, −0.5)", "distance_to_the_next_conduction_band_eV": 0.63, "hole_mass_mₑ": 0.73, "hole_masses_by_direction_mₑ": {"along a": 0.46, "along b": 0.63, "normal to the ab plane": 3.0}, "hole_density_of_states_mass_mₑ": 1.4, "effective_density_of_valence_states_at_300_K_per_cm3": 4.1e+19, "valence_top_at": "near k = (0, 0.28, 0)", "distance_to_the_next_valence_band_eV": 0.44}, "ground_state": {"method": "r²SCAN", "program": "dft", "energy_above_hull_meV_per_atom": 11, "magnetic_order": "none"}, "notes_on_the_results": {"notes": ["Spin–orbit coupling may invert these bands, which would make these masses false."], "on_the_method": {"known_error": "Spin–orbit coupling takes much of this crystal's gap, so these masses can be far off, which our tests don't cover."}}, "run_times": {"this_property": ["r²SCAN single point with band energies, 6 runs (14 atoms, 100 k-points): from 16 s (bands at 53 k-points) to 53 s (bands at 320 k-points) on 16 vCPUs (AMD EPYC), summing to 3.8 min.", "BoltzTraP2, band interpolation and Boltzmann transport (14 atoms, 2 bands, 670 irreducible k-points): 32 s on 4 vCPUs (AMD EPYC).", "Together these used 63 vCPU-minutes."]}}